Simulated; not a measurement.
{"formula": "SrBi2Cu2O4Te2", "space_group": "I4/mmm", "property": "plasma frequency and Fermi velocity", "method": {"name": "r²SCAN+rVV10", "program": "The DFT code and BoltzTraP2 26.3.1", "known_error": "In our tests on 28 metals, its plasma frequencies missed the measured ones by 13% in the median and were mostly too high, most of all in the magnets Fe and FeSn, at 1.7 and 2.6 times the measured."}, "notes": ["BoltzTraP2 interpolated the bands from 245 irreducible k-points. The sums over the Fermi surface are at 300 K, without spin–orbit coupling. The plasma frequency is Drude's, unscreened. All electrons are taken to have one mean free path λ, which isn't calculated. Correlations that make electrons heavier are left out."], "structure": {"cell": {"a": 3.905, "c": 28.198}, "sites": [["Sr", "2a", 0, 0, 0], ["Bi", "4e", 0, 0, 0.4077], ["Cu", "4d", 0, 0.5, 0.25], ["O", "8g", 0, 0.5, 0.0579], ["Te", "4e", 0, 0, 0.1895]], "relaxed_in": "r²SCAN+rVV10", "starting_structure": "a calculated one from the Alexandria database"}, "values": {"plasma_frequency_eV": 2.72, "rms_fermi_velocity_1e5_m_per_s": 4.07, "resistivity_times_mean_free_path_1e-16_ohm_m2": 31.7, "lowest_plasma_frequency_eV": 0.8, "highest_plasma_frequency_eV": 3.28, "resistivity_times_mean_free_path_along_best_axis_1e-16_ohm_m2": 22.4, "resistivity_times_mean_free_path_along_worst_axis_1e-16_ohm_m2": 177}, "ground_state": {"method": "r²SCAN+rVV10", "program": "dft", "energy_above_hull_meV_per_atom": 77, "magnetic_order": "none"}, "notes_on_the_results": {"notes": ["The plasma frequency is 3.28 eV in the ab plane and 0.80 along c, with a root mean square of 2.72. On their own k-mesh, these sums have 0.33 states per eV and atom at the Fermi level.", "The resistivity times λ is 22.4 × 10⁻¹⁶ Ω m² in the ab plane and 177 along c, with a harmonic mean of 31.7."]}, "run_times": {"this_property": ["r²SCAN+rVV10 single point with band energies, 5 runs (11 atoms, 200 k-points): from 10 s (bands at 45 k-points) to 27 s (bands at 320 k-points) on 16 vCPUs (AMD EPYC), summing to 87 s.", "BoltzTraP2, band interpolation and Boltzmann transport, 3 runs (11 atoms, 4 bands): from 3 s (45 irreducible k-points) to 4 s (245 irreducible k-points) on 4 vCPUs (AMD EPYC), summing to 10 s.", "Together these used 24 vCPU-minutes."]}}